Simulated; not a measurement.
{"material": "amorphous Si₆₃Ba₂₂Al₁₅ oxynitride with 19% N", "family": "silicate glasses and oxynitrides", "design": {"base": "Si", "second": "Al", "second_percent": 15, "third": "Ba", "third_percent": 22, "fourth": null, "fourth_percent": 0, "nitrogen": 19}, "nominal_atomic_percent": {"Al": 5.87, "Ba": 8.6, "N": 11.57, "O": 49.32, "Si": 24.64}, "method": "One cell of this glass, which learned potentials quenched from the melt and DFT then relaxed. One cell's values scatter about the glass's. Springs kept the hot anions from pairing. So fast a quench leaves more disorder than a real glass has, and the composition may really crystallise or unmix. VASP then calculated the cells in r²SCAN+rVV10 at one k-point, without spin. A cell counts as relaxed if no force is over 0.15 eV/Å. A learned potential proposes how the ions follow a strain or a field, and directions in which it slides are pinned. That can leave one cell's modulus a fifth too high. The moduli are Voigt's averages, an upper bound. Neighbours are counted within 1.32 times the cation's usual distance to its three nearest anions, and their means are over the cations. The mean bond length averages each kind of bond's median. The formation energy is from the elements' crystals and molecules, whose runs had their own cutoff and k-meshes, with no correction. The electrons' responses are plain r²SCAN's. The spectrum is of independent electrons on a finer mesh, with the empty bands raised by HSE06's shift. Tauc's line is fitted where α is 30,000 to 200,000 per cm, and no gap is given where it ends well below the cells' lowest transitions. The index is at 633 nm, from ε∞ in a finite field, with that spectrum's dispersion.", "check_against_measurements": {"summary": "Against measurements on dense films and bulk glasses of oxides and oxynitrides, this method's mean error, and its root-mean-square error in a change, were: density 1% low and 5% (45 cases); Young's modulus 18% low and 21% (29 cases); index 1% high and 3% (34 cases); dielectric constant κ 3% low and 37% (76 cases); Tauc gap 13% low and 23% (31 cases, and 1 with no value). Over amorphous materials of all sorts, they were 1% high and 2% for 50 bond lengths, and 1% high and 13% for 53 coordination numbers. No formation energy or thermal conductivity was compared.", "properties": {"density": {"bar": "met", "least_change_taken_as_resolved": "12%"}, "Young's modulus": {"bar": "missed, with an error in a change of 21% (23% among films), against a bar of 11% and 64% for predicting no change", "least_change_taken_as_resolved": "26%"}, "refractive index": {"bar": "missed, with an error in a change of 4.1% among films, against a bar of 3.5% and 19% for predicting no change", "least_change_taken_as_resolved": "7%"}, "dielectric constant κ": {"bar": "missed, with an error in a change of 37% (45% among films), against a bar of 15% and 90% for predicting no change", "least_change_taken_as_resolved": "45%"}, "Tauc gap": {"bar": "missed, with an error in a change of 23%, against a bar of 9% and 39% for predicting no change", "least_change_taken_as_resolved": "26%"}, "mean bond length": {"bar": "missed, with an error in a change of 2.7% among films, against a bar of 2% and 22% for predicting no change", "least_change_taken_as_resolved": "4%"}, "mean coordination number": {"bar": "missed, with an error in a change of 13% (15% among films), against a bar of 10% and 69% for predicting no change", "least_change_taken_as_resolved": "17%"}}}, "atoms_in_the_cell": {"Al": 6, "Ba": 9, "N": 12, "O": 50, "Si": 25}, "density_g_per_cm3": 3.416, "youngs_modulus_gpa": 74.129, "mean_coordination": 4.85, "mean_bond_length_angstrom": 2.111, "formation_energy_ev_per_atom": -2.724, "bulk_modulus_gpa": 56.606, "shear_modulus_gpa": 28.917, "failures": [], "structure_from_the_learned_potential": {"cubic_cell_side_angstrom": 11.445, "positions_angstrom": {"Al": [[3.345, 10.935, 9.332], [1.6, 11.389, 0.666], [7.503, 4.347, 4.386], [8.329, 0.239, 9.418], [10.315, 1.766, 11.068], [2.945, 2.657, 5.231]], "Ba": [[0.439, 0.244, 3.806], [10.53, 6.488, 9.131], [10.171, 10.287, 6.773], [5.129, 10.019, 1.066], [5.697, 0.771, 4.868], [6.296, 7.922, 5.359], [11.201, 2.673, 7.339], [1.778, 6.547, 5.983], [7.046, 5.727, 1.203]], "N": [[5.2, 11.129, 9.436], [0.335, 8.733, 4.044], [9.358, 10.115, 10.284], [2.928, 9.282, 8.576], [10.008, 1.037, 9.353], [2.685, 0.778, 8.145], [7.138, 1.474, 10.069], [4.041, 2.379, 2.209], [0.818, 7.413, 1.446], [5.217, 10.065, 6.82], [1.603, 9.757, 1.545], [10.696, 5.138, 1.45]], "O": [[2.552, 10.062, 6.149], [6.345, 1.028, 1.252], [5.485, 7.21, 10.852], [7.892, 6.623, 9.811], [1.712, 3.843, 1.49], [6.085, 4.346, 3.125], [6.431, 8.717, 8.842], [5.431, 7.652, 2.856], [3.911, 7.768, 6.348], [11.404, 0.254, 11.377], [6.434, 3.276, 0.581], [4.815, 2.337, 8.486], [10.892, 5.33, 6.863], [8.682, 4.751, 5.661], [9.808, 7.689, 0.26], [6.824, 10.332, 3.305], [0.713, 0.436, 6.319], [1.619, 1.254, 1.794], [7.364, 8.707, 11.366], [7.693, 2.535, 4.368], [1.66, 5.713, 8.367], [4.514, 3.303, 5.011], [2.796, 11.027, 10.967], [9.866, 1.376, 5.46], [9.019, 0.465, 3.221], [0.88, 8.474, 10.336], [10.152, 2.832, 3.213], [4.046, 6.084, 1.348], [0.36, 8.29, 7.721], [9.159, 9.471, 4.202], [3.856, 5.682, 3.95], [3.156, 8.062, 0.017], [9.772, 7.258, 5.366], [7.584, 10.925, 8.004], [11.27, 3.143, 11.132], [8.942, 9.878, 1.596], [2.55, 3.144, 6.871], [0.434, 10.5, 8.968], [1.88, 2.82, 3.871], [1.08, 5.278, 10.814], [9.79, 7.34, 2.738], [3.586, 5.573, 10.244], [2.806, 7.871, 3.155], [10.909, 5.166, 4.228], [4.567, 1.835, 10.986], [3.134, 0.928, 5.382], [6.185, 5.306, 5.324], [8.571, 4.895, 3.045], [2.454, 3.342, 9.399], [8.909, 1.939, 0.623]], "Si": [[2.284, 0.177, 6.585], [8.381, 10.414, 3.039], [1.34, 8.499, 2.736], [5.071, 4.643, 4.335], [2.212, 4.956, 9.616], [10.014, 5.596, 5.572], [10.112, 4.462, 2.964], [1.609, 8.481, 0.341], [5.459, 1.359, 9.682], [3.169, 2.414, 8.228], [5.13, 2.242, 1.03], [10.751, 11.058, 9.977], [2.407, 2.605, 2.32], [4.048, 6.862, 2.813], [10.672, 6.887, 1.444], [8.939, 9.127, 0.146], [6.073, 10.241, 8.242], [1.273, 9.045, 8.8], [0.504, 4.307, 0.545], [3.719, 9.222, 6.994], [9.13, 1.855, 4.126], [7.366, 1.926, 0.241], [10.212, 8.183, 4.064], [6.841, 7.757, 10.066], [4.014, 6.695, 11.281]]}}, "structure_relaxed_by_dft": {"cubic_cell_side_angstrom": 11.425, "positions_angstrom": {"Al": [[3.335, 10.909, 9.305], [1.599, 11.371, 0.668], [7.501, 4.325, 4.388], [8.307, 0.247, 9.401], [10.317, 1.756, 11.061], [2.926, 2.67, 5.218]], "Ba": [[0.433, 0.241, 3.792], [10.507, 6.476, 9.121], [10.161, 10.265, 6.755], [5.107, 10.002, 1.008], [5.669, 0.789, 4.77], [6.313, 7.904, 5.395], [11.129, 2.675, 7.314], [1.774, 6.545, 5.96], [7.049, 5.761, 1.23]], "N": [[5.19, 11.12, 9.43], [0.316, 8.705, 4.049], [9.341, 10.08, 10.243], [2.922, 9.26, 8.545], [9.99, 1.03, 9.352], [2.691, 0.774, 8.115], [7.12, 1.487, 10.065], [4.053, 2.361, 2.262], [0.805, 7.411, 1.447], [5.184, 10.086, 6.798], [1.624, 9.749, 1.563], [10.695, 5.115, 1.451]], "O": [[2.526, 10.047, 6.124], [6.351, 1.04, 1.27], [5.47, 7.186, 10.821], [7.874, 6.617, 9.724], [1.765, 3.865, 1.471], [6.072, 4.349, 3.131], [6.392, 8.708, 8.801], [5.45, 7.622, 2.889], [3.921, 7.763, 6.317], [11.376, 0.229, 11.374], [6.413, 3.294, 0.587], [4.784, 2.36, 8.501], [10.895, 5.329, 6.862], [8.708, 4.664, 5.659], [9.781, 7.648, 0.24], [6.788, 10.297, 3.261], [0.694, 0.451, 6.301], [1.618, 1.27, 1.78], [7.34, 8.676, 11.321], [7.671, 2.516, 4.336], [1.691, 5.746, 8.356], [4.505, 3.307, 5.036], [2.774, 10.984, 10.933], [9.838, 1.333, 5.428], [8.995, 0.449, 3.177], [0.874, 8.464, 10.32], [10.145, 2.813, 3.205], [4.047, 6.084, 1.369], [0.343, 8.275, 7.701], [9.114, 9.439, 4.186], [3.85, 5.675, 3.976], [3.144, 8.038, 0.009], [9.714, 7.222, 5.35], [7.567, 10.919, 7.988], [11.308, 3.106, 11.131], [8.926, 9.834, 1.573], [2.514, 3.136, 6.858], [0.442, 10.488, 8.947], [1.862, 2.838, 3.859], [1.064, 5.288, 10.787], [9.756, 7.312, 2.725], [3.585, 5.526, 10.259], [2.802, 7.857, 3.167], [10.912, 5.157, 4.223], [4.546, 1.825, 10.999], [3.107, 0.937, 5.347], [6.206, 5.289, 5.336], [8.566, 4.886, 3.055], [2.413, 3.337, 9.387], [8.908, 1.97, 0.622]], "Si": [[2.269, 0.185, 6.559], [8.352, 10.378, 3.009], [1.333, 8.48, 2.744], [5.071, 4.642, 4.356], [2.205, 4.955, 9.601], [10.005, 5.568, 5.571], [10.108, 4.447, 2.961], [1.601, 8.477, 0.347], [5.441, 1.372, 9.682], [3.14, 2.415, 8.218], [5.126, 2.246, 1.056], [10.731, 11.028, 9.959], [2.412, 2.612, 2.316], [4.051, 6.854, 2.841], [10.648, 6.862, 1.434], [8.918, 9.089, 0.117], [6.052, 10.247, 8.216], [1.27, 9.026, 8.777], [0.526, 4.301, 0.546], [3.708, 9.216, 6.964], [9.107, 1.832, 4.096], [7.361, 1.948, 0.254], [10.172, 8.154, 4.054], [6.812, 7.736, 10.012], [4.005, 6.673, 11.274]]}}, "run_times": ["melt and quench on the learned potential PET-MAD-S 1.6 (with VASP's single points, to correct its pressure), 6 runs (102 to 105 atoms): 5,887 to 6,393 s each on 4 vCPUs (AMD EPYC).", "r²SCAN+rVV10 relaxation in VASP, 6 runs (102 to 105 atoms): 306 to 1,103 s each on 16 vCPUs (AMD EPYC, Intel Xeon).", "r²SCAN response to a field in VASP, 4 runs (102 to 105 atoms): 1,110 to 2,342 s each on 16 vCPUs (AMD EPYC).", "r²SCAN+rVV10 force constants in VASP, 4 runs (102 to 105 atoms): 441 to 1,189 s each on 16 vCPUs (AMD EPYC).", "r²SCAN+rVV10 elastic constants in VASP, 6 runs (102 to 105 atoms): 687 to 1,644 s each on 16 vCPUs (AMD EPYC).", "HSE06 levels in VASP, 4 runs (102 to 105 atoms): 150 to 221 s each on 16 vCPUs (AMD EPYC).", "r²SCAN optical spectrum in VASP, 4 runs (102 to 105 atoms): 616 to 788 s each on 16 vCPUs (AMD EPYC)."]}